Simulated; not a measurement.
{"formula": "Pt2SnSe6", "space_group": "C2/m", "property": "electronic permittivity and Born charges", "method": {"name": "HSE06 perturbation theory, with the ions held, on the structure from r²SCAN+rVV10", "program": "dft", "known_error": "In our tests of HSE06 on 19 crystals without moments, the electronic permittivity was typically 2% from the measured one, and at worst 35% too low."}, "notes": ["The indices and the reflectance, at normal incidence, hold well below the gap and above the vibrations, and the polarisability is by Clausius and Mossotti's relation. A single permittivity is a mean over directions, and the single index and the reflectance follow from the mean electronic permittivity. The principal indices are listed lowest first, and the birefringence is their spread.", "Tensors have x along a and y in the plane of a and b, and a Born tensor is that of the atom at its site's listed position, with a row for each direction of the field. An element's sites are numbered in the structure's order.", "The structure's stability wasn't tested in HSE06.", "The values leave out spin–orbit coupling."], "caution": "Some of these results are doubtful; see the notes after them.", "values": {"electronic_permittivity": 11.7, "refractive_index": 3.42, "principal_refractive_indices": [2.809, 3.601, 3.768], "birefringence": 0.96, "reflectance_below_the_gap": 0.3, "electronic_polarisability_Å3_per_formula_unit": 39.4, "electronic_permittivity_tensor": [[8.09, 0, 0.99], [0, 14.2, 0], [0.99, 0, 12.8]], "born_charges_e": [{"site": "Pt", "mean": 1.01, "tensor": [[-0.32, 0, 0.19], [0, 2.46, 0], [0.23, 0, 0.89]]}, {"site": "Sn", "mean": 4.28, "tensor": [[2.11, 0, 1.12], [0, 4.77, 0], [1.58, 0, 5.96]]}, {"site": "Se1", "mean": -1.13, "tensor": [[-0.17, 0, -0.15], [0, -2.26, 0], [-0.59, 0, -0.97]]}, {"site": "Se2", "mean": -0.39, "tensor": [[0.18, 0, -0.08], [0, -1.0, 0], [-0.09, 0, -0.34]]}, {"site": "Se3", "mean": -1.62, "tensor": [[-0.74, 0, -0.52], [0, -1.58, 0], [-0.34, 0, -2.56]]}]}, "structure": {"cell": {"a": 11.86, "b": 3.745, "c": 10.378, "beta": 113.6}, "sites": [["Pt", "4i", 0.3312, 0, 0.6642], ["Sn", "2a", 0, 0, 0], ["Se", "4i", 0.0136, 0, 0.2655], ["Se", "4i", 0.3229, 0, 0.4195], ["Se", "4i", 0.3217, 0, 0.9018]], "relaxed_in": "r²SCAN+rVV10", "starting_structure": "a guess, made by putting other elements into another crystal's structure, and relaxing or resizing it with learned potentials"}, "ground_state": {"method": "r²SCAN+rVV10", "program": "dft", "energy_above_hull_meV_per_atom": 1, "magnetic_order": "none"}, "notes_on_the_results": {"notes": ["Those differ slightly, which adds to the error of any difference between the runs, and can by itself fail a check.", "The field's first k-mesh was too coarse, so HSE06's response is from a finer one.", "Light that passes straight through the layers has indices of 3.600 and 3.768, which differ by 0.168.", "Where the gap without exact exchange is narrow or closed, as it is here, HSE06's electronic permittivity can be far off.", "The remaining notes are on the crystal's structure and ground state.", "At its size, the gap in r²SCAN+rVV10 is typically 20 to 40% too narrow, by our tests, and can be under half the real one."]}, "run_times": {"this_property": ["HSE06 single point (9 atoms, 36 k-points): 14 s on 16 vCPUs (AMD EPYC).", "HSE06 DFPT permittivity and Born charges with their ground state (9 atoms, 36 k-points): 24 min on 16 vCPUs (AMD EPYC).", "r²SCAN DFPT permittivity and Born charges with their ground state (9 atoms, 36 k-points): 76 s on 16 vCPUs (AMD EPYC).", "r²SCAN DFPT permittivity and Born charges with their ground state (9 atoms, 120 k-points, further k-points of its own for the field's response): 74 s on 16 vCPUs (AMD EPYC).", "HSE06 DFPT permittivity and Born charges with their ground state (9 atoms, 180 k-points, further k-points of its own for the field's response): 6.5 min on 32 vCPUs (AMD EPYC).", "Together these used 10 vCPU-hours."]}}